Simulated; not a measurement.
{"title": "Selective deposition: binding and first reactions of HfCpCl₃ [trichloro(cyclopentadienyl)hafnium] on amorphous Al₂O₃ with 7.2 OH per nm²", "notation": "A star marks what is bound to the surface. Cp is cyclopentadienyl.", "series": [{"series": "Selective deposition: HfCpCl₃ [trichloro(cyclopentadienyl)hafnium] on each surface", "what_changes": "the surface"}, {"series": "Selective deposition: each precursor on amorphous Al₂O₃ with 7.2 OH per nm²", "what_changes": "the precursor"}], "method": {"slab": "The slab was cut from a glass that the learned potential PET-MAD-S 1.6 quenched from the melt, and that r²SCAN+rVV10 relaxed to zero stress. Its lower part is held, and carries three split water molecules. That potential placed the water, and annealed the slab, and r²SCAN+rVV10 then chose among several forms. For this record DFT relaxed all but the 52 held atoms of the slab's 111 (Al₃₆H₁₄O₆₁), in a periodic cell of 10.36 by 10.70 Å at 90° (1.11 nm²) that is 32.5 Å high.", "dft": "Plane-wave PAW DFT, with a cutoff of 540 eV (around which the plane waves fade out), the Γ point alone, Gaussian smearing of 0.01 eV and a dipole correction. Each gas is one molecule in a box, at the same cutoff. Structures were converged on r²SCAN+rVV10's own forces, to 0.03 eV/Å unless a doubt says otherwise, by our optimiser, in which a learned potential only chooses the next point. Each energy is then a single point with a search for lower electronic states, magnetic ones included. The values in HSE06-D3(BJ), optB88-vdW, rev-vdW-DF2 and ωB97M-V are such single points on r²SCAN+rVV10's structures, and not those methods' own minima or saddles.", "search_for_poses": "Poses of the whole molecule were proposed by the learned potential PET-MAD-S 1.6.0 and another learned potential, from 240 starts and by brief heating. DFT relaxed 6 of the lowest. The bound state is the lowest that stayed whole, of those and of the reactions' own starts, and a lower one may exist.", "search_for_reactions": "The sorts of reaction were chosen by rule, from the molecule's groups and the face's sites. Each was searched with the potential PET-MAD (PET-MAD-S 1.6, learned from r²SCAN without spin), with D3(BJ) added, from many docked starts at a few sites of each kind and from the lowest poses, by climbing from half-made bonds and by driving them. A second search with a learned potential proposed further paths. DFT followed the likeliest paths of the likeliest sorts, going by their tops and by how firmly their products are held. A product is its own path's, and a lower one may lie at another site. A saddle has a negative curvature in DFT, and was followed down on both sides. No barrier was searched for between the gas, the bound state and a path's own start, unless its outcome or doubts say so. A lower path, or another reaction altogether, may exist.", "warnings": "The optimiser's points go through the program's interface for dynamics, which can warn of a trajectory's energy whenever the search jumps to an unrelated structure. A real change of electronic state at a given structure shows against its single point, and is then listed as a doubt.", "states": "All of these are r²SCAN+rVV10's, unless a key names another method. An atom's number is its place in the cell, and a bonded neighbour is any atom within about 1.3 times the sum of the covalent radii, which at a saddle can be a mere contact. Energies count from the surface before the step, with any arriving gas far away. An imaginary wavenumber is from DFT's curvature along a direction that the optimiser's model gave, so its size is a lower limit. A slab's gap and edges are those of the whole thin slab at its k-points, surface states and underside included, so they aren't the material's own. Where a molecule has no bound empty level, its LUMO is a state of its box. The dipole is the whole cell's, and is positive where its positive end is on top. Lists of vibrations hold the other atoms still, and so can give a smaller imaginary one. Positions are those of the molecule and the atoms that hold it, with the vacuum along +z."}, "known_errors": ["This method's transition states missed our check against measurements: r²SCAN+rVV10 put 18 of 19, mostly of small molecules on silicon and metals, lower against the gas than experiments do, and was off by 0.38 eV on average (76% of their mean size, or 3.7 decades in a rate at 250 °C), and rev-vdW-DF2 by 0.30 eV (59%). A second check judged r²SCAN+rVV10's mean errors by pass marks that we fixed beforehand. Its measurements are mostly of small molecules, and its desorptions mostly of weakly bound ones, near 200 K. The 55 free-energy barriers to desorption from metals were 22% off, mostly too high, which passes, but is no better than guessing one value for all (rev-vdW-DF2 was 30% off, mostly too low, and misses). Without Au and Ag r²SCAN+rVV10's error is 32%, which would miss. The 31 on bare oxides and graphite were 18% off, which passes (rev-vdW-DF2 was 29% off, and misses). The 20 prefactors of desorption were 1.5 decades off, mostly too high, which only just passes, but is no better than guessing one value for all. The 16 free-energy barriers to a first reaction on metals were 26% off, mostly too low, which misses (rev-vdW-DF2 was 26% off, mostly too low, and misses). The 14 free-energy barriers to a layer's decomposition on metals were 51% off, mostly too high, which misses, and is no better than guessing one value for all (rev-vdW-DF2 was 50% off, and misses). The worst was four times too high, in a perfect layer that left its fragments no free site, and 3 more layers gave no value. The 10 chances that a precursor reacts at a collision were 4.2 decades off, too high in 8, which misses, and is no better than guessing one value for all (rev-vdW-DF2 was 4.0 decades off, too high in 8, and misses). About half of those references are our estimates from the dose that saturates a face, whereas the calculation is for its best site. The 12 chances that H₂ or CH₄ reacts at a collision with a metal were 1.6 decades off, too high in 12, which passes (rev-vdW-DF2 was 1.0 decades off, too high in 10, and passes). The 43 full layers' densities were 27% off, which misses. On metals the outcome was right for 42 of 43 molecules that react on heating, and 18 of 27 that leave whole, which misses. Another 5 of its slowest cases hadn't ended. No rate was checked for a precursor of Mo, Ru or Hf, on a native oxide, or for any precursor on a layer.", "In r²SCAN+rVV10, 39 bound states moved by 0.02 eV on average (1% of the binding), and by 0.2 eV at most. The tops of 34 fastest reactions moved by 0.11 eV (11% of the barrier): four were lower by 0.1 to 0.5 eV, and three were higher, the worst by 0.8 and 1.2 eV. Once a slower reaction's top fell by 0.5 eV, which made it the fastest. Both searches share their potentials and their rules for sites, so they can miss the same path.", "Outside the rates, energies are electronic ones, extrapolated to no smearing, with no zero-point, thermal or entropy terms and no spin–orbit coupling. They hold for this slab and coverage, and the slab's size wasn't varied for this case.", "The face is one ideal slab, without steps, defects or impurities other than any that its description names, and it carries one such molecule in each cell.", "These are calculated steps on ideal slabs, and no forecast of whether or where a film grows, even where the methods agree. A rule that we built on such steps called 22 of 50 published cases of selective deposition rightly (44%), where always saying “no selectivity” gets 25.", "The Al₂O₃ slab isn't in its lowest form. The values here count from the slab as it was prepared, unless they say otherwise."], "doubts": ["This is one patch of 1.1 nm² of one glass, whose sites differ from each other and from other patches'.", "Some of these results are doubtful; see the notes after them."], "binding": {"value": {"quantity": "adsorption energy, which is negative where it binds. With its sign turned it's the barrier to desorption, if none lies in the way of adsorption", "eV": {"r²SCAN+rVV10": -1.87, "HSE06-D3(BJ)": -2.05, "optB88-vdW": -1.84, "rev-vdW-DF2": -1.56, "ωB97M-V": -2.04}, "agreement": "The slab's 5 methods with dispersion agree on the sign, and span 0.49 eV, or 26% of r²SCAN+rVV10's value."}, "relaxed_poses_above_the_lowest_in_r²SCAN+rVV10_eV": "0.00, 0.00, 0.01, 0.16, 0.47, 0.94. These are the relaxations' own energies, before any search for a lower magnetic state.", "held_by": "1 bond between its Hf and the face's O and 1 hydrogen bond between its Cl and the face's H", "shortest_distances_Å": {"its Hf to the face's O": 2.18, "its Cl to the face's H": 2.47}, "its_most_stretched_bond": "Hf–Cl, by 5%", "states": {"the surface alone": {"bonded_neighbours_Å": {"O106": "H107 0.96, Al75 1.71", "H107": "O106 0.96"}, "bader_charges_e": {"O106": -1.44, "H107": 0.57}, "gap_eV": {"r²SCAN+rVV10": 4.59, "HSE06-D3(BJ)": 5.68}, "band_edges_from_the_vacuum_eV": {"r²SCAN+rVV10": {"highest_filled": -6.72, "lowest_empty": -2.14}, "HSE06-D3(BJ)": {"highest_filled": -7.6, "lowest_empty": -1.92}}, "dipole_e_Å": -0.24}, "the free molecule": {"bonded_neighbours_Å": {"Hf112": "Cl125 2.33, Cl123 2.33, Cl124 2.33, C113 2.47, C116 2.48, C115 2.48, C114 2.48, C117 2.48"}, "bader_charges_e": {"Hf112": 2.33}, "homo_lumo_gap_eV": {"r²SCAN+rVV10": 4.69, "HSE06-D3(BJ)": 5.51}}, "the bound molecule": {"bonded_neighbours_Å": {"O106": "H107 0.97, Al75 1.83, Hf112 2.18", "H107": "O106 0.97", "Hf112": "O106 2.18, Cl124 2.42, Cl123 2.43, Cl125 2.45, C116 2.47, C117 2.48, C115 2.48, C113 2.49, C114 2.50"}, "bader_charges_e": {"O106": -1.4, "H107": 0.61, "Hf112": 2.42, "sum over the atoms from the gas": -0.07}, "gap_eV": {"r²SCAN+rVV10": 4.09, "HSE06-D3(BJ)": 5.05}, "dipole_e_Å": -0.15}}, "vibrations": {"method": "r²SCAN+rVV10, harmonic, with imaginary wavenumbers written as negative", "moving_atoms": "C5H7Cl3HfO3", "zero_point_energy_less_the_reactants_eV": 0.07, "wavenumbers_per_cm": [3677, 3254, 3237, 3232, 3222, 3213, 2467, 1470, 1469, 1395, 1393, 1383, 1288, 1152, 1091, 1086, 1049, 1040, 1036, 1034, 933, 923, 863, 861, 844, 835, 832, 751, 662, 627, 626, 580, 548, 507, 453, 406, 351, 321, 306, 302, 298, 284, 274, 268, 216, 164, 147, 138, 126, 113, 85, 67, 59, 38, 32, 30, 22]}, "positions_Å": "Al75 -1.12 2.54 15.70; O106 -0.07 3.02 17.13; H107 -0.27 3.97 17.21; Hf112 1.90 2.79 18.02; C113 1.87 1.02 19.78; C114 2.75 2.03 20.24; C115 2.00 3.20 20.46; C116 0.65 2.93 20.15; C117 0.57 1.58 19.73; H118 2.15 0.03 19.47; H119 3.82 1.92 20.35; H120 2.39 4.16 20.77; H121 -0.17 3.63 20.18; H122 -0.32 1.09 19.37; Cl123 4.29 2.93 17.62; Cl124 1.82 0.86 16.55; Cl125 1.78 5.22 17.82"}, "reactions": [{"sort": "exchange of its Cl with the face's O–H", "equation": "O–H* + HfCpCl₃ → O–Hf(C₅H₅)Cl₂* + HCl", "reacting_bonds": {"where_the_path's_search_began": "at an OH bonded to one Al, with that group's own hydrogen", "bonds_to_form": ["H107–Cl123", "Hf112–O106"], "bonds_to_break": ["O106–H107"], "bonds_free_to_break_or_stay": ["Hf112–Cl123"]}, "outcome": "One saddle was found on the path. Another proposed path has a saddle 0.13 eV lower in r²SCAN+rVV10, but was passed over, as its product was poorer or its other stages higher or not found.", "doubts": ["Some of these results are doubtful; see the notes after them."], "values": [{"quantity": "barrier, from the bound molecule to the highest saddle", "eV": {"r²SCAN+rVV10": 0.95, "HSE06-D3(BJ)": 1.02, "optB88-vdW": 0.86, "rev-vdW-DF2": 0.81, "ωB97M-V": 1.16}, "agreement": "The slab's 5 methods with dispersion span 0.35 eV, or 37% of r²SCAN+rVV10's value."}, {"quantity": "energy of the highest saddle, from the reactants apart", "eV": {"r²SCAN+rVV10": -0.92, "HSE06-D3(BJ)": -1.03, "optB88-vdW": -0.98, "rev-vdW-DF2": -0.74, "ωB97M-V": -0.88}, "agreement": "The slab's 5 methods with dispersion agree on the sign, and span 0.29 eV, or 32% of r²SCAN+rVV10's value."}, {"quantity": "reaction energy with all the products on the surface, from the reactants apart"}, {"quantity": "reaction energy with the by-product in the gas, from the reactants apart", "eV": {"r²SCAN+rVV10": -0.65, "HSE06-D3(BJ)": -0.81, "optB88-vdW": -0.74, "rev-vdW-DF2": -0.56, "ωB97M-V": -0.72}, "agreement": "The slab's 5 methods with dispersion agree on the sign, and span 0.25 eV, or 38% of r²SCAN+rVV10's value."}, {"quantity": "desorption energy of the by-product, which includes the surface's relaxation afterwards, with no barrier searched for"}], "states": [{"state": "the path's start", "is": "a minimum", "energy_eV": -1.87, "lengths_Å": {"H107–Cl123": 2.47, "Hf112–O106": 2.18, "O106–H107": 0.97, "Hf112–Cl123": 2.45}, "bonded_neighbours_Å": {"O106": "H107 0.97, Al75 1.83, Hf112 2.18", "H107": "O106 0.97", "Hf112": "O106 2.18, Cl125 2.42, Cl124 2.43, Cl123 2.45, C114 2.47, C115 2.48, C113 2.48, C116 2.49, C117 2.50", "Cl123": "Hf112 2.45"}, "bader_charges_e": {"O106": -1.4, "H107": 0.61, "Hf112": 2.42, "Cl123": -0.7, "sum over the atoms from the gas": -0.07}, "gap_eV": {"r²SCAN+rVV10": 4.09, "HSE06-D3(BJ)": 5.05}, "dipole_e_Å": -0.15, "other_bonds_since_the_reactants": "O69–H108 formed, and O79–H108 parted"}, {"state": "the saddle", "is": "a saddle", "energy_eV": -0.92, "lengths_Å": {"H107–Cl123": 1.49, "Hf112–O106": 1.96, "O106–H107": 1.31, "Hf112–Cl123": 3.41}, "angles_deg": {"O106–H107–Cl123": 165, "Hf112–Cl123–H107": 42, "H107–O106–Hf112": 98, "Cl123–Hf112–O106": 55}, "imaginary_wavenumber_per_cm": 517, "bonded_neighbours_Å": {"O106": "Al75 1.81, Hf112 1.96", "H107": "Cl123 1.49", "Hf112": "O106 1.96, Cl125 2.36, Cl124 2.36, C114 2.46, C113 2.47, C115 2.48, C117 2.52, C116 2.52", "Cl123": "H107 1.49"}, "bader_charges_e": {"O106": -1.4, "H107": 0.5, "Hf112": 2.42, "Cl123": -0.62}, "gap_eV": {"r²SCAN+rVV10": 4.06, "HSE06-D3(BJ)": 5.16}, "dipole_e_Å": -0.01, "other_bonds_since_the_reactants": "O69–H108 formed, and O79–H108 parted"}, {"state": "the path's end", "is": "a minimum", "energy_eV": -1.19, "lengths_Å": {"H107–Cl123": 1.34, "Hf112–O106": 1.87, "O106–H107": 3.97, "Hf112–Cl123": 4.6}, "bonded_neighbours_Å": {"O106": "Al75 1.76, Hf112 1.87", "H107": "Cl123 1.34", "Hf112": "O106 1.87, Cl125 2.39, Cl124 2.39, C114 2.46, C113 2.47, C115 2.48, C117 2.54, C116 2.55", "Cl123": "H107 1.34"}, "bader_charges_e": {"O106": -1.4, "H107": 0.42, "Hf112": 2.41, "Cl123": -0.47}, "gap_eV": {"r²SCAN+rVV10": 4.26, "HSE06-D3(BJ)": 4.99}, "dipole_e_Å": -0.28, "other_bonds_since_the_reactants": "O69–H108 formed, and O79–H108 parted"}, {"state": "the surface after the step", "is": "a minimum", "lengths_Å": {"Hf112–O106": 1.86}, "bonded_neighbours_Å": {"O106": "Al75 1.75, Hf112 1.86", "Hf112": "O106 1.86, Cl125 2.39, Cl124 2.39, C115 2.47, C114 2.48, C113 2.49, C116 2.53, C117 2.54"}, "bader_charges_e": {"O106": -1.4, "Hf112": 2.4}, "gap_eV": {"r²SCAN+rVV10": 4.42, "HSE06-D3(BJ)": 5.17}, "band_edges_from_the_vacuum_eV": {"r²SCAN+rVV10": {"highest_filled": -6.39, "lowest_empty": -1.96}, "HSE06-D3(BJ)": {"highest_filled": -6.89, "lowest_empty": -1.72}}, "dipole_e_Å": -0.13, "other_bonds_since_the_reactants": "O69–H108 formed, and O79–H108 parted"}, {"state": "the leaving gas", "is": "a molecule of HCl", "lengths_Å": {"H107–Cl123": 1.28}, "bonded_neighbours_Å": {"H107": "Cl123 1.28", "Cl123": "H107 1.28"}, "bader_charges_e": {"H107": 0.29, "Cl123": -0.29}, "homo_lumo_gap_eV": {"r²SCAN+rVV10": 7.77, "HSE06-D3(BJ)": 8.29}}], "vibrations_at_its_top": {"method": "r²SCAN+rVV10, harmonic, with imaginary wavenumbers written as negative", "moving_atoms": "C5H7Cl3HfO3", "zero_point_energy_less_the_reactants_eV": -0.09, "wavenumbers_per_cm": [3247, 3240, 3232, 3221, 3211, 2824, 1469, 1463, 1391, 1388, 1343, 1283, 1190, 1148, 1085, 1084, 1036, 1032, 941, 928, 923, 883, 863, 861, 840, 834, 827, 777, 747, 677, 638, 628, 623, 492, 460, 405, 353, 341, 311, 278, 266, 265, 251, 158, 147, 136, 127, 108, 90, 74, 72, 57, 44, 34, 32, 24, -481]}, "positions_Å": {"the saddle": "Al75 9.26 2.52 15.74; O106 10.37 2.68 17.17; H107 10.88 3.89 17.23; Hf112 11.58 1.80 18.43; C113 12.18 3.24 20.35; C114 10.77 3.27 20.23; C115 10.29 1.98 20.54; C116 11.40 1.15 20.86; C117 12.57 1.93 20.74; H118 12.85 4.06 20.13; H119 10.19 4.12 19.92; H120 9.25 1.66 20.51; H121 11.35 0.10 21.10; H122 13.58 1.58 20.88; Cl123 11.72 5.09 17.53; Cl124 13.75 1.84 17.50; Cl125 11.09 -0.48 18.12", "the surface after the step": "Al75 9.21 2.50 15.72; O106 10.20 2.43 17.16; Hf112 11.46 1.94 18.44; C113 12.47 4.04 19.31; C114 11.07 4.16 19.46; C115 10.65 3.21 20.41; C116 11.80 2.52 20.88; C117 12.92 3.03 20.20; H118 13.09 4.60 18.63; H119 10.43 4.82 18.89; H120 9.64 3.03 20.73; H121 11.81 1.71 21.60; H122 13.94 2.69 20.30; Cl124 13.45 1.49 17.20; Cl125 10.68 -0.20 19.17"}, "notes_on_the_results": {"doubts": ["By the path's start, O79–H108 parted too. The energies include that."]}}, {"sort": "scission of its Hf–Cl bond", "equation": "HfCpCl₃ → Hf(C₅H₅)Cl₂* + Cl*, with one of the face's OH pulled off it and onto the Hf in the product's settled form", "reacting_bonds": {"where_the_path's_search_began": "with the molecule's Hf brought to an OH bonded to one Al, and its Cl to an Al atom bonded to four O, across the bond between those", "bonds_to_form": ["Hf112–O103", "Cl123–Al84"], "bonds_to_break": ["Hf112–Cl123"], "bonds_free_to_break_or_stay": ["O103–Al84"]}, "outcome": "Two saddles were found on the path. At the path's start a proton had already moved. Driven back in DFT, that crossed a saddle at about -1.32 eV in r²SCAN+rVV10, which isn't clearly above the rest of the path. The product has a lower form, which a learned potential found and DFT relaxed, and the way to it wasn't calculated. The reaction energy is that form's.", "doubts": ["Some of these results are doubtful; see the notes after them."], "values": [{"quantity": "barrier, from the bound molecule to the highest saddle", "eV": {"r²SCAN+rVV10": 0.9, "HSE06-D3(BJ)": 0.95, "optB88-vdW": 0.95, "rev-vdW-DF2": 0.91, "ωB97M-V": 0.92}, "agreement": "The slab's 5 methods with dispersion span 0.05 eV, or 6% of r²SCAN+rVV10's value."}, {"quantity": "energy of the highest saddle, from the reactants apart", "eV": {"r²SCAN+rVV10": -0.98, "HSE06-D3(BJ)": -1.11, "optB88-vdW": -0.89, "rev-vdW-DF2": -0.65, "ωB97M-V": -1.12}, "agreement": "The slab's 5 methods with dispersion agree on the sign, and span 0.47 eV, or 48% of r²SCAN+rVV10's value."}, {"quantity": "reaction energy with all the products on the surface, from the reactants apart"}], "states": [{"state": "saddle 2", "is": "a saddle", "energy_eV": -0.98, "lengths_Å": {"Hf112–O103": 2.13, "Cl123–Al84": 2.27, "Hf112–Cl123": 3.77, "O103–Al84": 1.91}, "angles_deg": {"Cl123–Hf112–O103": 48, "Al84–O103–Hf112": 123, "Hf112–Cl123–Al84": 67, "O103–Al84–Cl123": 85}, "imaginary_wavenumber_per_cm": 40, "bonded_neighbours_Å": {"Al84": "O100 1.84, O87 1.84, O77 1.85, O103 1.91, Cl123 2.27", "O103": "H104 0.97, Al84 1.91, Hf112 2.13", "Hf112": "O103 2.13, O106 2.24, Cl125 2.41, Cl124 2.42, C115 2.49, C113 2.49, C114 2.50, C116 2.51, C117 2.51", "Cl123": "Al84 2.27"}, "bader_charges_e": {"Al84": 2.58, "O103": -1.37, "Hf112": 2.43, "Cl123": -0.84, "sum over the atoms from the gas": -0.16}, "gap_eV": {"r²SCAN+rVV10": 3.78, "HSE06-D3(BJ)": 4.48}, "dipole_e_Å": -0.59, "other_bonds_since_the_reactants": "O69–H108 and O106–Hf112 formed, and O79–H108 parted"}, {"state": "the settled product", "bonded_neighbours_Å": {"Al84": "O77 1.74, O87 1.79, O100 1.82, Cl123 2.14", "O103": "H104 0.97, Hf112 1.97", "Hf112": "O103 1.97, O106 2.18, Cl124 2.46, Cl125 2.49, C115 2.51, C113 2.51, C116 2.51, C117 2.53, C114 2.53", "Cl123": "Al84 2.14"}, "bader_charges_e": {"Al84": 2.56, "O103": -1.25, "Hf112": 2.45, "Cl123": -0.82}, "gap_eV": {"r²SCAN+rVV10": 3.46, "HSE06-D3(BJ)": 4.15}, "dipole_e_Å": -0.75}], "notes_on_the_results": {"doubts": ["By the path's start, O79–H108 parted too. The energies include that.", "At saddle 2 none of the step's own bonds is clearly forming or breaking: each is either well beyond a bond's length or little changed by the unstable mode, in which H107 moves most. So it's either a very loose saddle or that of another motion on the way, such as a group's turning. Values that rest on it are this path's, and a better path may lie lower."]}}, {"sort": "exchange of its C₅H₅ with the face's O–H", "equation": "O–H* + HfCpCl₃ → O–HfCl₃* + CpH", "reacting_bonds": {"where_the_path's_search_began": "at an O atom bonded to three Al, with the proton of a neighbour, an OH bonded to two Al", "bonds_to_form": ["H101–C113", "Hf112–O90"], "bonds_to_break": ["O100–H101"], "bonds_free_to_break_or_stay": ["Hf112–C113", "Hf112–C114", "Hf112–C115", "Hf112–C116", "Hf112–C117"]}, "outcome": "Two saddles were found on the path. The product has a lower form, which DFT relaxed from another start, and the way to it wasn't calculated.", "doubts": ["Some of these results are doubtful; see the notes after them."], "values": [{"quantity": "barrier, from the bound molecule to the highest saddle", "eV": {"r²SCAN+rVV10": 1.16, "HSE06-D3(BJ)": 1.29, "optB88-vdW": 1.11, "rev-vdW-DF2": 1.07, "ωB97M-V": 1.46}, "agreement": "The slab's 5 methods with dispersion span 0.39 eV, or 34% of r²SCAN+rVV10's value."}, {"quantity": "energy of the highest saddle, from the reactants apart", "eV": {"r²SCAN+rVV10": -0.72, "HSE06-D3(BJ)": -0.76, "optB88-vdW": -0.72, "rev-vdW-DF2": -0.48, "ωB97M-V": -0.58}, "agreement": "The slab's 5 methods with dispersion agree on the sign, and span 0.28 eV, or 39% of r²SCAN+rVV10's value."}, {"quantity": "reaction energy with all the products on the surface, from the reactants apart"}, {"quantity": "reaction energy with the by-product in the gas, from the reactants apart", "eV": {"r²SCAN+rVV10": -0.59, "HSE06-D3(BJ)": -0.71, "optB88-vdW": -0.63, "rev-vdW-DF2": -0.46, "ωB97M-V": -0.68}, "agreement": "The slab's 5 methods with dispersion agree on the sign, and span 0.25 eV, or 42% of r²SCAN+rVV10's value."}, {"quantity": "the same, with the product in its settled form", "eV": {"r²SCAN+rVV10": -1.32, "HSE06-D3(BJ)": -1.49, "optB88-vdW": -1.29, "rev-vdW-DF2": -1.11, "ωB97M-V": -1.47}, "agreement": "The slab's 5 methods with dispersion agree on the sign, and span 0.38 eV, or 29% of r²SCAN+rVV10's value."}, {"quantity": "desorption energy of the by-product, which includes the surface's relaxation afterwards, with no barrier searched for"}], "states": [{"state": "saddle 2", "is": "a saddle", "energy_eV": -0.72, "lengths_Å": {"H101–C113": 1.33, "Hf112–O90": 2.18, "O100–H101": 1.35, "Hf112–C113": 3.51, "Hf112–C114": 4.16, "Hf112–C115": 3.86, "Hf112–C116": 2.96, "Hf112–C117": 2.65}, "angles_deg": {"O100–H101–C113": 174, "Hf112–C113–H101": 76, "C113–Hf112–O90": 90, "C114–Hf112–O90": 96, "C115–Hf112–O90": 112, "C116–Hf112–O90": 128, "C117–Hf112–O90": 111}, "imaginary_wavenumber_per_cm": 968, "bonded_neighbours_Å": {"O90": "Al89 1.88, Al75 1.91, Al54 2.00, Hf112 2.18", "O100": "Al84 1.79, Al75 1.81", "H101": "C113 1.33", "Hf112": "O106 2.12, O90 2.18, O71 2.31, Cl123 2.43, Cl125 2.43, Cl124 2.63, C117 2.65", "C113": "H118 1.09, H101 1.33, C114 1.44, C117 1.47", "C114": "H119 1.08, C115 1.38, C113 1.44", "C115": "H120 1.08, C114 1.38, C116 1.42", "C116": "H121 1.08, C117 1.39, C115 1.42", "C117": "H122 1.08, C116 1.39, C113 1.47, Hf112 2.65"}, "bader_charges_e": {"O90": -1.62, "O100": -1.57, "H101": 0.41, "Hf112": 2.57, "C113": -0.18, "C114": -0.05, "C115": -0.08, "C116": -0.1, "C117": -0.23}, "gap_eV": {"r²SCAN+rVV10": 3.4, "HSE06-D3(BJ)": 4.22}, "dipole_e_Å": -0.64, "other_bonds_since_the_reactants": "O69–H108, O71–Hf112, Al89–Cl124 and O106–Hf112 formed, and O79–H108 parted"}, {"state": "the path's end", "is": "a minimum", "energy_eV": -1.05, "lengths_Å": {"H101–C113": 1.1, "Hf112–O90": 2.17, "O100–H101": 2.46, "Hf112–C113": 3.73, "Hf112–C114": 4.25, "Hf112–C115": 3.96, "Hf112–C116": 3.13, "Hf112–C117": 2.92}, "bonded_neighbours_Å": {"O90": "Al89 1.85, Al54 1.95, Al75 1.95, Hf112 2.17", "O100": "Al84 1.75, Al75 1.76", "H101": "C113 1.10", "Hf112": "O106 2.09, O90 2.17, O71 2.22, Cl123 2.42, Cl125 2.45, Cl124 2.58", "C113": "H118 1.10, H101 1.10, C114 1.49, C117 1.50", "C114": "H119 1.08, C115 1.35, C113 1.49", "C115": "H120 1.08, C114 1.35, C116 1.46", "C116": "H121 1.08, C117 1.36, C115 1.46", "C117": "H122 1.08, C116 1.36, C113 1.50"}, "bader_charges_e": {"O90": -1.62, "O100": -1.68, "H101": 0.12, "Hf112": 2.6, "C113": -0.01, "C114": -0.06, "C115": -0.06, "C116": -0.07, "C117": -0.14}, "gap_eV": {"r²SCAN+rVV10": 3.42, "HSE06-D3(BJ)": 4.53}, "dipole_e_Å": -0.29, "other_bonds_since_the_reactants": "O69–H108, O71–Hf112, Al89–Cl124 and O106–Hf112 formed, and O79–H108 parted"}, {"state": "the surface after the step", "is": "a minimum", "lengths_Å": {"Hf112–O90": 2.11}, "bonded_neighbours_Å": {"O90": "Al89 1.87, Al75 1.96, Al54 1.99, Hf112 2.11", "O100": "Al84 1.74, Al75 1.75", "Hf112": "O106 2.08, O90 2.11, O71 2.33, Cl125 2.36, Cl123 2.37, Cl124 2.52"}, "bader_charges_e": {"O90": -1.61, "O100": -1.68, "Hf112": 2.58}, "gap_eV": {"r²SCAN+rVV10": 4.04, "HSE06-D3(BJ)": 5.08}, "band_edges_from_the_vacuum_eV": {"r²SCAN+rVV10": {"highest_filled": -7.05, "lowest_empty": -3.01}, "HSE06-D3(BJ)": {"highest_filled": -7.89, "lowest_empty": -2.81}}, "dipole_e_Å": -0.79, "other_bonds_since_the_reactants": "O69–H108, O71–Hf112, Al89–Cl124 and O106–Hf112 formed, and O79–H108 parted"}, {"state": "the settled product", "bonded_neighbours_Å": {"O90": "Al75 1.83, Al89 1.89, Al54 1.93, Hf112 2.22", "O100": "H102 0.96, Al84 1.85, Al75 1.86", "Hf112": "O71 2.03, O106 2.14, O90 2.22, Cl125 2.36, Cl123 2.42, Cl124 2.63"}, "bader_charges_e": {"O90": -1.65, "O100": -1.5, "Hf112": 2.6}, "gap_eV": {"r²SCAN+rVV10": 4.38, "HSE06-D3(BJ)": 5.23}, "dipole_e_Å": -0.95}], "notes_on_the_results": {"doubts": ["By the path's start, O79–H108 parted too. The energies include that."]}}], "rates": {"about": "Rates are by transition-state theory, from each named method's energies on r²SCAN+rVV10's structures, with a value for each temperature. The spread is the range of the methods' logarithms. rev-vdW-DF2 and optB88-vdW are close kin, so their agreement shows little. Gases are ideal, with their translation, rigid rotation, symmetry number and spin. Calculated vibrations are r²SCAN+rVV10's harmonic ones, of the whole molecule and of the surface's light atoms that it engages. A small imaginary one counts as real, and any under 50 cm⁻¹ is raised to that. Estimated vibrations come from a rule of ours, which turns a gas's rigid motions into soft vibrations and is fitted to calculated ones, so their prefactors are only typical ones. On 919 calculated states, most of them outside that fit, it misses the free energy's thermal part by 12% on average (about 13-fold in a rate at 280 °C), and by far more with bulky ligands, so it's shifted to match a like calculated state where there is one. Every site is taken to cover 0.2 nm², to match the calculated one, to ignore its neighbours and to trap each molecule that strikes it while it's empty. Desorption follows from that by detailed balance. “At once” marks a constant over kT/h, about 10¹³ s⁻¹, where this theory fails and no spread is given. A reaction's rate is how fast an unreacted site is converted for good, if that were its only reaction. A product can fall back until its by-product leaves, or until a further step uses it up, which is assumed to take a second. Only the time that a site spends unreacted is counted, so a rate can exceed that step's. The rate includes the wait for a molecule, so it can't exceed the collisions, and methods that all reach that limit may still differ on the barrier. Tunnelling, other conformers and a weakly bound molecule's free gliding are left out, so the spread isn't the whole error. These are single steps on an ideal face, and not rates of growth.", "celsius": [150, 250, 350, 450], "gas_pressure_Pa": 10, "log10_collisions_with_a_site_per_second": [4.1, 4.1, 4.1, 4.0], "the_whole_molecule": {"vibrations": "calculated", "entropy_of_adsorption_J_per_mol_K_at_250_C_and_1_bar": -212, "desorption": {"log10_prefactor_per_second_at_250_C": 19.0, "arrhenius_activation_energy_eV_at_250_C": {"r²SCAN+rVV10": 1.74, "rev-vdW-DF2": 1.42, "optB88-vdW": 1.71, "HSE06-D3(BJ)": 1.92, "ωB97M-V": 1.91}, "log10_rate_constant_per_second": {"r²SCAN+rVV10": [-1.8, 2.2, 4.9, 6.8], "rev-vdW-DF2": [2.0, 5.2, 7.4, 9.0], "optB88-vdW": [-1.4, 2.5, 5.1, 7.0], "HSE06-D3(BJ)": [-4.0, 0.4, 3.4, 5.5], "ωB97M-V": [-3.8, 0.6, 3.5, 5.6], "spread": [6.0, 4.8, 4.0, 3.5]}}, "log10_share_of_sites_taken_if_it_did_not_react": {"r²SCAN+rVV10": [0.0, 0.0, -0.9, -2.8], "rev-vdW-DF2": [0.0, -1.2, -3.4, -5.0], "optB88-vdW": [0.0, 0.0, -1.1, -3.0], "HSE06-D3(BJ)": [0.0, 0.0, -0.1, -1.5], "ωB97M-V": [0.0, 0.0, -0.1, -1.6], "spread": [0.0, 1.2, 3.3, 3.5]}}, "reactions": [{"equation": "O–H* + HfCpCl₃ → O–Hf(C₅H₅)Cl₂* + HCl", "vibrations": "calculated and estimated", "over_its_transition_state_from_the_bound_molecule": {"log10_prefactor_per_second_at_250_C": 13.5, "arrhenius_activation_energy_eV_at_250_C": {"r²SCAN+rVV10": 0.81, "rev-vdW-DF2": 0.68, "optB88-vdW": 0.72, "HSE06-D3(BJ)": 0.88, "ωB97M-V": 1.03}, "log10_rate_constant_per_second": {"r²SCAN+rVV10": [3.8, 5.6, 6.9, 7.8], "rev-vdW-DF2": [5.4, 7.0, 8.0, 8.8], "optB88-vdW": [4.9, 6.5, 7.6, 8.5], "HSE06-D3(BJ)": [2.9, 5.0, 6.3, 7.3], "ωB97M-V": [1.2, 3.6, 5.2, 6.3], "spread": [4.2, 3.4, 2.8, 2.5]}}, "log10_reverse_rate_constant_per_second": {"r²SCAN+rVV10": [9.5, 10.2, 10.7, 11.0], "rev-vdW-DF2": [9.1, 9.9, 10.4, 10.8], "optB88-vdW": [9.1, 9.9, 10.4, 10.8], "HSE06-D3(BJ)": [9.2, 9.9, 10.4, 10.8], "ωB97M-V": [8.9, 9.7, 10.3, 10.7], "spread": [0.6, 0.5, 0.4, 0.3]}, "desorption_of_its_by_product": {"log10_prefactor_per_second_at_250_C": 15.3, "arrhenius_activation_energy_eV_at_250_C": {"r²SCAN+rVV10": 0.52, "rev-vdW-DF2": 0.45, "optB88-vdW": 0.52, "HSE06-D3(BJ)": 0.5, "ωB97M-V": 0.45}, "log10_rate_constant_per_second": {"r²SCAN+rVV10": [9.1, 10.3, 11.1, 11.7], "rev-vdW-DF2": [9.9, 10.9, 11.6, 12.1], "optB88-vdW": [9.1, 10.3, 11.1, 11.7], "HSE06-D3(BJ)": [9.4, 10.5, 11.3, 11.8], "ωB97M-V": [9.9, 11.0, 11.7, 12.1], "spread": [0.8, 0.7, 0.6, 0.4]}}, "log10_chance_that_a_colliding_molecule_reacts_before_it_leaves": {"r²SCAN+rVV10": [0.0, 0.0, 0.0, 0.0], "rev-vdW-DF2": [0.0, 0.0, -0.1, -0.4], "optB88-vdW": [0.0, 0.0, 0.0, 0.0], "HSE06-D3(BJ)": [0.0, 0.0, 0.0, 0.0], "ωB97M-V": [0.0, 0.0, 0.0, -0.1], "spread": [0.0, 0.0, 0.1, 0.4]}, "log10_rate_per_site_per_second_if_it_were_the_only_reaction": {"r²SCAN+rVV10": [3.2, 4.1, 4.0, 4.0], "rev-vdW-DF2": [4.1, 4.1, 3.9, 3.6], "optB88-vdW": [4.0, 4.1, 4.1, 4.0], "HSE06-D3(BJ)": [2.7, 4.0, 4.0, 4.0], "ωB97M-V": [1.2, 3.4, 4.0, 3.9], "spread": [2.9, 0.7, 0.2, 0.4]}}, {"equation": "HfCpCl₃ → Hf(C₅H₅)Cl₂* + Cl*, with one of the face's OH pulled off it and onto the Hf in the product's settled form", "note": "By r²SCAN+rVV10 at 150 °C its product mostly falls back, so its rate rests on the assumed further step, and would be higher if that is quicker.", "vibrations": "calculated", "over_its_transition_state_from_the_bound_molecule": {"log10_prefactor_per_second_at_250_C": 11.9, "log10_rate_constant_per_second": {"r²SCAN+rVV10": [1.0, 3.0, 4.5, 5.5], "rev-vdW-DF2": [0.8, 2.9, 4.4, 5.4], "optB88-vdW": [0.3, 2.5, 4.0, 5.1], "HSE06-D3(BJ)": [0.4, 2.6, 4.1, 5.2], "ωB97M-V": [0.7, 2.8, 4.3, 5.3], "spread": [0.7, 0.5, 0.5, 0.4]}}, "log10_rate_per_site_per_second_if_it_were_the_only_reaction": {"r²SCAN+rVV10": [-5.1, -4.1, -4.3, -5.8], "rev-vdW-DF2": [-4.5, -4.8, -6.4, -7.6], "optB88-vdW": [-5.1, -4.1, -4.6, -6.0], "HSE06-D3(BJ)": [-5.2, -4.3, -3.7, -4.6], "ωB97M-V": [-6.3, -5.1, -4.4, -5.3], "spread": [1.8, 1.0, 2.7, 3.0]}}, {"equation": "O–H* + HfCpCl₃ → O–HfCl₃* + CpH", "vibrations": "calculated and estimated", "over_its_transition_state_from_the_bound_molecule": {"log10_prefactor_per_second_at_250_C": 11.8, "log10_rate_constant_per_second": {"r²SCAN+rVV10": [-0.1, 2.1, 3.7, 4.8], "rev-vdW-DF2": [0.9, 3.0, 4.4, 5.4], "optB88-vdW": [0.4, 2.5, 4.0, 5.1], "HSE06-D3(BJ)": [-1.7, 0.9, 2.6, 3.9], "ωB97M-V": [-3.7, -0.8, 1.3, 2.7], "spread": [4.6, 3.8, 3.1, 2.7]}}, "log10_rate_per_site_per_second_if_it_were_the_only_reaction": {"r²SCAN+rVV10": [-0.1, 2.1, 2.8, 2.0], "rev-vdW-DF2": [0.9, 1.8, 1.0, 0.4], "optB88-vdW": [0.4, 2.5, 2.9, 2.1], "HSE06-D3(BJ)": [-1.7, 0.9, 2.5, 2.4], "ωB97M-V": [-3.7, -0.8, 1.1, 1.1], "spread": [4.6, 3.3, 1.9, 2.0]}}]}, "notes_on_the_results": {"doubts": ["One of the face's protons moved to, or well towards, another atom under the bound molecule. The binding includes that, and no barrier to it was searched for."]}, "run_times": ["placing of the adsorbate's starts, by geometry alone: 3 s on 4 vCPUs (Intel Xeon).", "relaxations with a learned potential, and not DFT, 2 runs (125 atoms): 2 to 53 s each on one shared H100.", "anneals by molecular dynamics, and relaxations with a learned potential, and not DFT, 4 runs (114 to 125 atoms): 43 to 118 s each on one shared H100.", "search for poses with the learned potential PET-MAD-S 1.6.0 and D3 (125 atoms): 1,253 s on 16 vCPUs (Intel Xeon).", "r²SCAN+rVV10 relaxation, with the learned potential PET-MAD choosing the steps, 16 runs (111 to 125 atoms): 35 to 249 s each on 16 vCPUs (AMD EPYC, Intel Xeon).", "r²SCAN+rVV10 single point, with a search for lower electronic states, 24 runs (111 to 125 atoms): 40 to 652 s each on 16 vCPUs (AMD EPYC, Intel Xeon).", "r²SCAN+rVV10 relaxation of a molecule in the DFT code, with the learned potential PET-MAD choosing the steps, 3 runs (2 to 14 atoms): 11 to 64 s each on 8 vCPUs (AMD EPYC, Intel Xeon).", "r²SCAN+rVV10 single point of a molecule in the DFT code, with a search for lower electronic states, 3 runs (2 to 14 atoms): 17 to 73 s each on 8 vCPUs (AMD EPYC, Intel Xeon).", "search for the step's paths with the learned potential PET-MAD and D3(BJ), 3 runs (125 atoms): 4,199 to 8,856 s each on 32 vCPUs (AMD EPYC).", "first guesses at the step's saddles with the learned potential PET-MAD and D3(BJ), 3 runs (125 atoms): 429 to 456 s each on 16 vCPUs (Intel Xeon).", "searches for saddles and their ends with a learned potential, and not DFT, 9 runs (125 atoms): 33 to 505 s each on one shared H100.", "turning groups about their bonds, with no energies, 3 runs: 2 to 3 s each on 4 vCPUs (AMD EPYC, Intel Xeon).", "checks of the proposed structures with the learned potential PET-MAD and D3(BJ), 3 runs (125 atoms): 341 to 638 s each on 8 vCPUs (AMD EPYC, Intel Xeon).", "r²SCAN+rVV10 search for saddles and their ends in the DFT code, with the learned potential PET-MAD choosing the steps, 3 runs (125 atoms): 760 to 1,193 s each on 32 vCPUs (Intel Xeon).", "r²SCAN+rVV10 search for saddles and their ends in the DFT code, with the learned potential PET-MAD choosing the steps, 5 runs (125 atoms): 502 to 5,750 s each on 16 vCPUs (AMD EPYC, Intel Xeon).", "rev-vdW-DF2 single point of a molecule in the DFT code, with a search for lower electronic states, 3 runs (2 to 14 atoms): 29 to 131 s each on 8 vCPUs (Intel Xeon).", "optB88-vdW single point of a molecule in the DFT code, with a search for lower electronic states, 3 runs (2 to 14 atoms): 28 to 129 s each on 8 vCPUs (Intel Xeon).", "HSE06-D3(BJ) single point of a molecule in the DFT code, with a search for lower electronic states (14 atoms): 14 s on one H100.", "ωB97M-V single point of a molecule in the DFT code, with a search for lower electronic states (14 atoms): 28 s on one H100.", "HSE06-D3(BJ) single point of a molecule in the DFT code, with a search for lower electronic states, 2 runs (2 to 11 atoms): 22 to 40 s each on 8 vCPUs (Intel Xeon).", "ωB97M-V single point of a molecule in the DFT code, with a search for lower electronic states, 2 runs (2 to 11 atoms): 73 to 122 s each on 8 vCPUs (Intel Xeon).", "rev-vdW-DF2 single point, with a search for lower electronic states, 4 runs (111 to 125 atoms): 29 to 145 s each on 16 vCPUs (AMD EPYC, Intel Xeon).", "optB88-vdW single point, with a search for lower electronic states, 4 runs (111 to 125 atoms): 37 to 127 s each on 16 vCPUs (AMD EPYC, Intel Xeon).", "HSE06-D3(BJ) single point, with a search for lower electronic states (111 atoms): 15 s on one H200.", "ωB97M-V single point, with a search for lower electronic states (111 atoms): 27 s on one H200.", "rev-vdW-DF2 single points on 5 structures in the DFT code, with a search for lower electronic states (125 atoms): 314 s on 16 vCPUs (Intel Xeon).", "optB88-vdW single points on 5 structures in the DFT code, with a search for lower electronic states (125 atoms): 274 s on 16 vCPUs (AMD EPYC).", "HSE06-D3(BJ) single points on 5 structures in the DFT code, with a search for lower electronic states (125 atoms): 1,850 s on 16 vCPUs (Intel Xeon).", "ωB97M-V single points on 5 structures in the DFT code, with a search for lower electronic states (125 atoms): 2,805 s on 16 vCPUs (AMD EPYC).", "HSE06-D3(BJ) single point, with a search for lower electronic states, 3 runs (114 to 125 atoms): 141 to 190 s each on 16 vCPUs (AMD EPYC, Intel Xeon).", "ωB97M-V single point, with a search for lower electronic states, 3 runs (114 to 125 atoms): 553 to 1,830 s each on 16 vCPUs (Intel Xeon).", "rev-vdW-DF2 single points on 4 structures in the DFT code, with a search for lower electronic states, 2 runs (125 atoms): 189 to 236 s each on 16 vCPUs (AMD EPYC, Intel Xeon).", "optB88-vdW single points on 4 structures in the DFT code, with a search for lower electronic states, 2 runs (125 atoms): 235 to 413 s each on 16 vCPUs (AMD EPYC, Intel Xeon).", "HSE06-D3(BJ) single points on 4 structures in the DFT code, with a search for lower electronic states, 2 runs (125 atoms): 664 to 935 s each on 16 vCPUs (AMD EPYC, Intel Xeon).", "ωB97M-V single points on 4 structures in the DFT code, with a search for lower electronic states, 2 runs (125 atoms): 4,893 to 5,516 s each on 16 vCPUs (Intel Xeon).", "r²SCAN+rVV10 force constants by finite differences in the DFT code, 21 runs (111 to 125 atoms): 192 to 1,412 s each on 16 vCPUs (AMD EPYC, Intel Xeon).", "r²SCAN+rVV10 force constants by finite differences in the DFT code (14 atoms): 839 s on 8 vCPUs (Intel Xeon)."]}